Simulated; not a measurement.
{"formula": "Li2TlMnCl8", "space_group": "P-1", "property": "orbital make-up of the electronic states", "method": {"name": "r²SCAN+U (U = 1.7 eV on Mn), with Löwdin's projections of the states", "program": "our DFT code", "known_error": "In our tests on eleven compounds of Cr to Ni, VASP's U, which acts on other orbitals than our DFT code's, gave the d states 1 to 9 points more of the valence edge, in one made the lowest empty state another band's, and moved the d states' centre up by up to 0.4 eV and the anion's p down by up to 0.6 in the five where those were compared, while another choice of orbitals often changes a share by 10 to 60% of itself."}, "notes": ["Our DFT code projects the states on free atoms' orbitals, made orthogonal by Löwdin's method, and our own script averages over energy, so counts and shares are approximate.", "A shell's centre is the mean energy of the middle 80% of its filled states, over all its element's atoms, and its marks are the means around their 10% and 90% points. Its count includes its share of the bonds, so a formally empty shell has one too.", "Energies are from the valence-band top, and states are counted down to −12 eV, or −17 for Tl 6s, Tl 6p and Cl 3p. A shell may have gaps between its marks, so its centre is a mean and needn't be a level. Weight in a distant band can pull a mark far out, and the centre too.", "The U lowers the filled states of the shell that it acts on and raises the empty ones, so these figures depend on its size.", "The shares of the highest filled and the lowest empty state are means over any states that are degenerate with them. Those within 0.3 eV can differ, since a flatter band nearby can outweigh that state.", "The rest of the states lies in shells that aren't named, such as most elements' outer s, or in no orbital, as between the atoms. Most metals' empty p shells aren't projected on, so their neighbours' counts and shares take in part of that weight.", "These states are calculated without spin–orbit coupling, which would split Tl 6p.", "The remaining notes are on the crystal's structure and ground state.", "In our tests on five chlorides and bromides, the gap in r²SCAN with a U was up to 1.5 eV too narrow.", "r²SCAN+U can choose the wrong magnetic order, or give one to a crystal that really has none."], "caution": "The crystal's structure or ground state is in some doubt; see the notes after the results.", "structure": {"cell": {"a": 6.069, "b": 6.214, "c": 7.591, "alpha": 87.79, "beta": 88.38, "gamma": 80.91}, "sites": [["Li", "2i", 0.4527, 0.451, 0.7465], ["Tl", "1a", 0, 0, 0], ["Mn", "1b", 0, 0, 0.5], ["Cl", "2i", 0.1975, 0.1558, 0.2771], ["Cl", "2i", 0.229, 0.1574, 0.7432], ["Cl", "2i", 0.2658, 0.6853, 0.4976], ["Cl", "2i", 0.2769, 0.6547, 0.0079]], "relaxed_in": "r²SCAN+U (U = 1.7 eV on Mn)", "starting_structure": "a calculated one from the Alexandria database"}, "values": {"filled_shells": {"Tl 6s": {"electrons_per_atom": 1.0, "centre_eV": -5.98, "lower_mark_eV": -12.6, "upper_mark_eV": -4.6}, "Tl 6p": {"electrons_per_atom": 1.3, "centre_eV": null, "lower_mark_eV": null, "upper_mark_eV": -1.8}, "Mn 3d": {"electrons_per_atom": 5.0, "centre_eV": -3.54, "lower_mark_eV": -4.4, "upper_mark_eV": -1.3}, "Cl 3p": {"electrons_per_atom": 5.5, "centre_eV": -1.62, "lower_mark_eV": -3.5, "upper_mark_eV": -0.5}}, "shares_within_0.3_eV_of_the_valence_band_top_percent": {"Cl 3p": 88, "Mn 3d": 10, "the rest": 2}, "shares_within_0.3_eV_of_the_conduction_band_bottom_percent": {"Cl 3p": 58, "Mn 3d": 38, "the rest": 4}, "shares_of_the_highest_filled_state_percent": {"Cl 3p": 77, "Mn 3d": 21, "the rest": 2}, "shares_of_the_lowest_empty_state_percent": {"Cl 3p": 55, "Mn 3d": 40, "the rest": 5}, "other_spins_edge_below_the_valence_band_top_eV": 0.18, "other_spins_edge_above_the_conduction_band_bottom_eV": 1.1, "top_and_bottom_have_opposite_spins": false}, "ground_state": {"method": "r²SCAN+U", "program": "our DFT code", "energy_above_hull_meV_per_atom": 35, "magnetic_order": "ferromagnetic", "kind_of_order_is_decided_in_this_method": false}, "notes_on_the_results": {"notes": ["Part of Tl 6p lies far down, among the s bands, which pull its lower mark down to −14.3 eV, and can pull its centre too, which comes out at −7.07 eV, so neither is given as a value.", "The remaining notes are on the crystal's structure and ground state.", "The magnetic order is undecided, since the lowest states are too close to rank with confidence.", "The electrons with a U may settle in several states, and this is the lowest that a search found in this cell."]}, "run_times": {"this_property": ["Our DFT code, r²SCAN+U single point with density of states (12 atoms, 100 k-points, 720-point k-mesh for the density of states, spin-polarised): 2.5 min on 16 vCPUs (Intel Xeon)."]}}